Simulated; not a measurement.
{"formula": "AuOF", "space_group": "R-3", "property": "lattice thermal conductivity", "of": {"temperature_K": 600}, "method": {"name": "the phonons' Boltzmann equation with three-phonon, four-phonon and isotope scattering, and wave-like tunnelling between branches, on forces from r²SCAN", "program": "The DFT code, phono3py 4.13 and FourPhonon 1.3, with our own scripts for the force constants", "known_error": "In our test of r²SCAN near 300 K on 7 crystals with such strongly damped phonons, it was typically a factor of 1.4 from the measured value, and mostly too low."}, "notes": ["The crystal is taken as perfectly ordered, and any mixing of its elements on one kind of site, as in a solid solution, would usually lower the conductivity, and greatly if their masses differ widely.", "The conductivity is a mean over directions, for the perfect lattice as it is at 0 K, whether or not that survives to this temperature.", "The force constants were fitted to the forces in 78 randomly displaced supercells, with Born charges found by perturbation theory with r²SCAN.", "The strongest bonds set the cubic forces' share, which says little of a loosely held atom.", "The carriers' medians are weighted by the heat that each mode carries, and that of the free path needn't be the product of the other two. These medians follow whichever modes still carry the heat, so more scattering can raise them.", "Branches are counted from the lowest at each wavevector.", "The phonons' mesh has 243 wavevectors, and a listed mode's share of the heat is that of all its equivalent wavevectors together. The modes nearest Γ also stand for the longer waves that the mesh misses, so their shares, and those of the lowest frequencies, depend on the mesh. The four-phonon rates are sampled at random, so the lifetime and share of a mode that is scattered mostly that way can be far off.", "Tunnelling between branches is in the conductivity, and is left out of the shares of the heat and of the medians.", "Wavevectors q are in the reciprocal axes of the conventional cell. After ≡ comes the shortest equivalent one.", "The values leave out spin–orbit coupling.", "The remaining notes are on the crystal's structure and ground state.", "In our tests on compounds of Rh, Ir, Pd, Pt or Au with oxygen or a halogen, the gap in r²SCAN was typically 30 to 50% narrower than HSE06's, which may itself be too wide."], "caution": "Some of these results are doubtful; see the notes after them.", "values": {"conductivity_W_per_m_K": 1.3, "conductivity_by_axis_W_per_m_K": {"a": 1.3, "b": 1.3, "c": 1.1}, "isotopically_pure_conductivity_W_per_m_K": 1.3, "conductivity_in_100_nm_grains_W_per_m_K": 0.98, "conductivity_by_axis_within_one_100_nm_grain_W_per_m_K": {"a": 1.0, "b": 1.0, "c": 0.89}, "frequency_below_which_heat_is_carried_in_100_nm_grains_cm-1": {"50%": 28, "90%": 73}, "percent_of_heat_by_the_lowest_three_branches_in_100_nm_grains": 78, "lattice_thermal_diffusivity_mm2_per_s": 0.58, "isochoric_heat_capacity_MJ_per_m3_K": 2.16, "heat_carriers": {"median_free_path_nm": 26, "median_speed_km_per_s": 2.1, "median_lifetime_ps": 10, "percent_of_heat_capacity_that_carries_half_the_heat": 0.44}, "frequency_below_which_heat_is_carried_cm-1": {"50%": 22, "90%": 62}, "percent_of_heat_by_frequency_cm-1": {"0 to 20": 42, "20 to 30": 27, "30 to 40": 11, "40 to 50": 5, "50 to 60": 5, "60 to 70": 3, "70 to 80": 2, "80 to 90": 2, "over 90": 5}, "percent_of_heat_by_branch": {"1": 29, "2": 34, "3": 20, "4": 3, "5": 3, "6": 1, "7 to 54": 9}, "modes_that_carry_the_most_heat": [{"branch": 2, "at": "q = (1/3, 0, 0)", "equivalent_wavevectors": 6, "frequency_cm-1": 17, "speed_km_per_s": 2.5, "lifetime_ps": 34, "percent_of_heat": 13.6}, {"branch": 1, "at": "q = (1/3, 0, 0)", "equivalent_wavevectors": 6, "frequency_cm-1": 13, "speed_km_per_s": 2.1, "lifetime_ps": 33, "percent_of_heat": 9.7}, {"branch": 3, "at": "q = (1/3, 0, 0)", "equivalent_wavevectors": 6, "frequency_cm-1": 30, "speed_km_per_s": 2.6, "lifetime_ps": 10.0, "percent_of_heat": 4.5}, {"branch": 2, "at": "q = (1/3, 0, 1/9)", "equivalent_wavevectors": 6, "frequency_cm-1": 22, "speed_km_per_s": 2.0, "lifetime_ps": 22, "percent_of_heat": 4.4}, {"branch": 3, "at": "q = (0, 0, 1/9)", "equivalent_wavevectors": 2, "frequency_cm-1": 14, "speed_km_per_s": 2.3, "lifetime_ps": 65, "percent_of_heat": 4.1}, {"branch": 3, "at": "q = (1/3, 0, 1/9)", "equivalent_wavevectors": 6, "frequency_cm-1": 30, "speed_km_per_s": 2.7, "lifetime_ps": 10, "percent_of_heat": 3.9}, {"branch": 1, "at": "q = (2/3, −1/3, 1/9)", "equivalent_wavevectors": 6, "frequency_cm-1": 21, "speed_km_per_s": 2.2, "lifetime_ps": 15, "percent_of_heat": 3.0}, {"branch": 1, "at": "q = (0, 1/3, 1/9)", "equivalent_wavevectors": 6, "frequency_cm-1": 11, "speed_km_per_s": 1.2, "lifetime_ps": 40, "percent_of_heat": 3.0}], "heat_capacity_weighted_anharmonic_linewidth_percent_of_frequency": 5.0, "that_linewidth_without_four_phonon_scattering_percent": 2.2, "cubic_forces_at_classical_thermal_displacements_percent_of_harmonic": 22, "four_phonon_percent_of_heat_carrying_phonons_scattering": 42, "tunnelling_percent_of_conductivity": 19}, "structure": {"cell": {"a": 13.35, "c": 6.239}, "sites": [["Au", "18f", 0.0537, 0.4658, 0.1795], ["O", "18f", 0.0054, 0.5837, 0.1201], ["F", "18f", 0.0725, 0.2136, 0.7899]], "relaxed_in": "r²SCAN", "starting_structure": "a guess, made by putting other elements into another crystal's structure, and relaxing or resizing it with learned potentials"}, "ground_state": {"method": "r²SCAN", "program": "dft", "energy_above_hull_meV_per_atom": 0, "magnetic_order": "none"}, "notes_on_the_results": {"notes": ["The conductivity would be 70% higher without four-phonon scattering, and 1% higher in the relaxation-time approximation.", "Our own correction for the longest sound waves, which phono3py's mesh samples poorly, gives 17% of the conductivity.", "The grains' walls are taken to scatter every phonon. The conductivity in grains includes 0.23 W/(m K) of tunnelling, which was calculated again with the walls' scattering added to the modes' widths. The values by axis within one grain include tunnelling.", "Tunnelling isn't calculated again for the mean values without four-phonon scattering and with one isotope of each element, but is held at 0.24 W/(m K).", "By the fitted force constants, the lowest optical mode at Γ is 62 cm⁻¹, moving the atoms mostly perpendicular to c, with 72% of its kinetic energy on Au and 25% on F; and the lowest mode of the waves that double the cell, at q = (0, 1/2, 1) ≡ (1/2, 1/2, 0), is 20 cm⁻¹, with 85% of its kinetic energy on Au. Under 40 cm⁻¹ the fit can be off by tens of cm⁻¹, and can hide a weak instability. A mode can be low because its atoms are heavy, so these shares needn't show which atom is held most loosely.", "At 600 K its phonons are strongly damped. Heat then also shifts their frequencies, which is left out, and can change the value by a third or more.", "A separate calculation of its harmonic spectrum, by frozen waves, found no imaginary mode at its own wavevectors."]}, "run_times": {"this_property": ["Drawing of randomly displaced supercells: 2 s on 4 vCPUs (Intel Xeon).", "r²SCAN single point, 82 runs: from 9 s (54 atoms, 6 k-points) to 46 s (90 atoms, 12 k-points) on 16 vCPUs (AMD EPYC), summing to 28 min.", "r²SCAN DFPT permittivity and Born charges with their ground state (18 atoms, 54 k-points, further k-points of its own for the field's response): 25 s on 16 vCPUs (AMD EPYC).", "phono3py and FourPhonon, phonon Boltzmann transport with three-phonon scattering and randomly sampled four-phonon processes, after a fit of force constants to given forces (18 atoms, 243 three-phonon q-points): 2.4 min on 16 vCPUs (AMD EPYC).", "Together these used 8.2 vCPU-hours."]}}